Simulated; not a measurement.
{"formula": "C14H6Ag2N2NiO10", "space_group": "P-1", "property": "electric field gradients and quadrupole couplings", "method": {"name": "r²SCAN+rVV10", "program": "our DFT code", "known_error": "In our tests on 74 crystals, none a known magnet or with a U, 83 quadrupole couplings lay typically 10% from the measured ones, but small ones can be far off, and in four salts with nearly degenerate d orbitals Fe's Mössbauer splittings were mostly 1.6 to 3 times too large."}, "notes": ["The gradients are for atoms at rest. Vzz is the tensor's principal value of largest size. A coupling is the size of eQVzz/h, for the isotope's tabulated quadrupole moment Q (Stone, IAEA, INDC(NDS)-0833, 2021). A site's number counts its element's sites in the structure's order.", "The gradient at Ni is less sure than the known error says. In our repeats of gradients over 0.3 × 10²¹ V/m² that passed our other checks, our DFT code's and VASP's sizes differed by over a quarter at 17 of 48 sites of Ni and 12 of 44 of Ir, against 4% of all others.", "The gradients are those of the magnetic state, whose order, uneven filling of the orbitals or slight distortion can give a site a gradient or an asymmetry that the structure's symmetry forbids. Where it makes a site's atoms differ, the largest is given. An NQR line leaves out the hyperfine field of that order, which would split it.", "Our tests had no ²H, and no ¹⁴N in a molecule. Where water or a CH₃, NH₃ or NH₄ group turns, a measured coupling is an average, and can be far smaller.", "The remaining notes are on the crystal's structure and ground state.", "Without a U, the gap in r²SCAN+rVV10 of a compound with moments on an open d shell can be several times too narrow.", "r²SCAN+rVV10 can choose the wrong magnetic order, or give one to a crystal that really has none."], "caution": "Some of these results are doubtful; see the notes after them.", "structure": {"cell": {"a": 4.836, "b": 8.613, "c": 9.15, "alpha": 93.63, "beta": 95.32, "gamma": 105.09}, "sites": [["Ag", "2i", 0.4047, 0.0318, 0.6398], ["Ni", "1a", 0, 0, 0], ["C", "2i", 0.006, 0.4303, 0.7518], ["C", "2i", 0.1362, 0.3378, 0.3215], ["C", "2i", 0.1534, 0.5, 0.3455], ["C", "2i", 0.1863, 0.5268, 0.8682], ["C", "2i", 0.2025, 0.6894, 0.8893], ["C", "2i", 0.2891, 0.2405, 0.4146], ["C", "2i", 0.4047, 0.8029, 0.0091], ["O", "2i", 0.0573, 0.9087, 0.8056], ["O", "2i", 0.1886, 0.2002, 0.5322], ["O", "2i", 0.3046, 0.8945, 0.09], ["O", "2i", 0.34, 0.2064, 0.9794], ["O", "2i", 0.4972, 0.7898, 0.6357], ["N", "2i", 0.0352, 0.7514, 0.7956], ["H", "2i", 0.0039, 0.6965, 0.2648], ["H", "2i", 0.2853, 0.5702, 0.4413], ["H", "2i", 0.3134, 0.4742, 0.9437]], "relaxed_in": "r²SCAN+rVV10", "starting_structure": "a measured one from the Crystallography Open Database"}, "values": {"sites": {"Ag": {"Vzz_1e21_V_per_m2": -10.2, "asymmetry": 0.59}, "Ni": {"Vzz_1e21_V_per_m2": -6.09, "asymmetry": 0.88, "isotope": "61Ni", "quadrupole_coupling_size_MHz": 23.8, "highest_NQR_line_MHz": 13.4}, "C1": {"Vzz_1e21_V_per_m2": 3.75, "asymmetry": 0.15}, "C2": {"Vzz_1e21_V_per_m2": -2.71, "asymmetry": 0.17}, "C3": {"Vzz_1e21_V_per_m2": 2.86, "asymmetry": 0.29}, "C4": {"Vzz_1e21_V_per_m2": 2.91, "asymmetry": 0.3}, "C5": {"Vzz_1e21_V_per_m2": -2.58, "asymmetry": 0.18}, "C6": {"Vzz_1e21_V_per_m2": 3.25, "asymmetry": 0.03}, "C7": {"Vzz_1e21_V_per_m2": 3.38, "asymmetry": 0.09}, "O1": {"Vzz_1e21_V_per_m2": 26.0, "asymmetry": 0.48, "isotope": "17O", "quadrupole_coupling_size_MHz": 16.1, "highest_NQR_line_MHz": 4.64}, "O2": {"Vzz_1e21_V_per_m2": -10.2, "asymmetry": 0.72, "isotope": "17O", "quadrupole_coupling_size_MHz": 6.33, "highest_NQR_line_MHz": 1.76}, "O3": {"Vzz_1e21_V_per_m2": -11.6, "asymmetry": 0.68, "isotope": "17O", "quadrupole_coupling_size_MHz": 7.19, "highest_NQR_line_MHz": 2.01}, "O4": {"Vzz_1e21_V_per_m2": -13.9, "asymmetry": 0.47, "isotope": "17O", "quadrupole_coupling_size_MHz": 8.62, "highest_NQR_line_MHz": 2.49}, "O5": {"Vzz_1e21_V_per_m2": -12.1, "asymmetry": 0.61, "isotope": "17O", "quadrupole_coupling_size_MHz": 7.51, "highest_NQR_line_MHz": 2.12}, "N": {"Vzz_1e21_V_per_m2": 4.97, "asymmetry": 0.69, "Vzz_axis": "towards a neighbouring O", "isotope": "14N", "quadrupole_coupling_size_MHz": 2.46, "highest_NQR_line_MHz": 2.26}, "H1": {"Vzz_1e21_V_per_m2": 2.83, "asymmetry": 0.06, "isotope": "2H", "quadrupole_coupling_size_MHz": 0.195, "highest_NQR_line_MHz": 0.149}, "H2": {"Vzz_1e21_V_per_m2": 2.88, "asymmetry": 0.06, "isotope": "2H", "quadrupole_coupling_size_MHz": 0.199, "highest_NQR_line_MHz": 0.152}, "H3": {"Vzz_1e21_V_per_m2": 2.89, "asymmetry": 0.05, "isotope": "2H", "quadrupole_coupling_size_MHz": 0.2, "highest_NQR_line_MHz": 0.152}}}, "ground_state": {"method": "r²SCAN+rVV10", "program": "our DFT code", "energy_above_hull_meV_per_atom": 335, "magnetic_order": "antiferromagnetic"}, "notes_on_the_results": {"notes": ["By Löwdin's projections, N's p orbital along the axis of Vzz holds 1.02 electrons, and the two across it 1.27 each on average. These counts move charge from anions to cations, so they compare only between sites with like neighbours, and to about 0.03 electron. In our tests such counts followed large changes of a gradient, but not always those of about 10%.", "Where the asymmetry is near 1, Vzz's sign and axis say little.", "The remaining notes are on the crystal's structure and ground state.", "The crystal's relaxation moved far from the starting structure.", "Its volume ends 6% smaller than in the measured structure from which it began. The calculation leaves out thermal and zero-point expansion."]}, "run_times": {"this_property": ["Our DFT code, r²SCAN+rVV10 single point with electric field gradients (70 atoms, 60 k-points, spin-polarised): 2.3 min on 16 vCPUs (AMD EPYC).", "Our DFT code, r²SCAN+rVV10 single point (70 atoms, 60 k-points, spin-polarised): 3.0 min on 16 vCPUs (AMD EPYC).", "Together these used 85 vCPU-minutes."]}}